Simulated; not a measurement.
{"formula": "Ba6GeO2", "space_group": "C2/m", "property": "one free layer's structure and bands, and the energy to peel it off the crystal", "method": {"name": "r²SCAN+rVV10", "program": "dft", "known_error": "Layers with moments or a Hubbard U are all but untested against measurement, and in our tests of r²SCAN+rVV10 on others its exfoliation energies lay within the wide scatter of measurements for three crystals and 35% under the one measurement for a fourth, and of gapless layers only graphene has been compared, whose work function it put 0.3 eV too low."}, "notes": ["Those differ slightly, which adds to the error of any difference between the runs, and can by itself fail a check.", "The layer's values leave out spin–orbit coupling.", "The free layer keeps the order of spins that it has within the crystal, and no other was tried.", "r²SCAN can give a metal moments that the real one lacks, so the layer's may be false, and so may the bands that it has with them.", "The layer was relaxed with about 14 Å of vacuum between its images, keeping its symmetry, and wasn't tested for distortions or unstable vibrations. Its cell is converged to about 0.3% by its stress, with any steps made between relaxations in fixed cells.", "The space group and the ground state are the bulk crystal's, as are the sizes of the errors in the later notes, though their warnings about the method hold for the layer too.", "The remaining notes are on the crystal's structure and ground state.", "r²SCAN+rVV10 can give a metal moments that are too large, or that the real one lacks, and can choose the wrong order."], "caution": "Some of these results are doubtful; see the notes after them.", "values": {"exfoliation_energy_meV_per_Å2": 35.0, "exfoliation_energy_meV_per_atom": 162, "layer_band_gap_eV": 0.0, "layer_states_at_fermi_level_per_eV_per_atom": 0.44, "layer_work_function_eV": 2.78, "layer_magnetic_order": "ferromagnetic", "layer_net_moment_μB_per_formula_unit": 0.83, "layer_thickness_between_outermost_nuclei_Å": 5.71, "layer_strain_when_freed_percent": {"least": -2.8, "greatest": 1.5}, "layer_spacing_in_the_crystal_Å": 8.16, "shortest_contact_between_layers_Å": 4.0}, "structure": {"free_layer": {"layer_group_in_its_standard_setting": "c2/m11", "cell": {"a": 5.646, "b": 7.82, "gamma": 111.16}, "columns": ["element", "x", "y", "height_Å", "moment_within_its_sphere_μB"], "atoms": [["Ba", 0.8627, 0.7253, -2.857, 0.0], ["Ba", 0.5581, 0.1162, -1.772, 0.03], ["Ba", 0.2211, 0.4422, -1.08, 0.02], ["Ba", 0.7789, 0.5578, 1.08, 0.02], ["Ba", 0.4419, 0.8838, 1.772, 0.03], ["Ba", 0.1373, 0.2747, 2.857, 0.0], ["Ge", 0.0, 0.0, 0.0, -0.16], ["O", 0.7303, 0.4606, -1.368, 0.0], ["O", 0.2697, 0.5394, 1.368, 0.0]], "relaxed_in": "r²SCAN+rVV10"}, "bulk_crystal": {"cell": {"a": 15.011, "b": 5.561, "c": 10.527, "beta": 129.14}, "sites": [["Ba", "4i", 0.0174, 0, 0.3265], ["Ba", "4i", 0.2848, 0, 0.1442], ["Ba", "4i", 0.3438, 0, 0.7871], ["Ge", "2a", 0, 0, 0], ["O", "4i", 0.1955, 0, 0.8365]], "relaxed_in": "r²SCAN+rVV10", "starting_structure": "a calculated one from the Alexandria database"}}, "ground_state": {"method": "r²SCAN+rVV10", "program": "dft", "energy_above_hull_meV_per_atom": 73, "magnetic_order": "ferromagnetic", "kind_of_order_is_decided_in_this_method": false}, "notes_on_the_results": {"notes": ["The shortest contact between the crystal's layers is Ba–Ba, which may be partly a chemical bond, unlike those in the van der Waals crystals of our tests.", "The remaining notes are on the crystal's structure and ground state.", "The magnetic order is undecided, since no order with opposed spins was tried."]}, "run_times": {"this_property": ["r²SCAN+rVV10 single point, 7 runs (9 atoms, 800 k-points, spin-polarised): 2.0 to 5.2 min each on 16 vCPUs (AMD EPYC), summing to 22 min.", "r²SCAN+rVV10 single point, 3 runs (9 atoms, 800 k-points, spin-polarised): 8 to 9 s each on one H100 GPU, summing to 25 s.", "r²SCAN+rVV10 single point, 3 runs (9 atoms, 100 k-points, spin-polarised, cell with vacuum): 2.3 to 5.9 min each on 16 vCPUs (AMD EPYC), summing to 11 min.", "r²SCAN+rVV10 relaxation in a fixed cell, 4 runs (9 atoms, 100 k-points, spin-polarised, cell with vacuum): from 2.3 min (2 steps) to 30 min (7 steps) on 16 vCPUs, summing to 45 min.", "r²SCAN+rVV10 relaxation in a fixed cell (9 atoms, 100 k-points, spin-polarised, cell with vacuum, 7 steps): 13 min on 32 vCPUs (AMD EPYC).", "r²SCAN+rVV10 relaxation in a fixed cell, 2 runs (9 atoms, 100 k-points, spin-polarised, cell with vacuum): 44 s (4 steps) and 67 s (5 steps) on one H100 GPU.", "r²SCAN+rVV10 relaxation in a fixed cell, with its SCF unconverged (9 atoms, 100 k-points, spin-polarised, cell with vacuum): 34 s on one H100 GPU.", "r²SCAN+rVV10 single point with band energies, 2 runs (9 atoms, 100 k-points, spin-polarised, cell with vacuum): 2.7 min (bands at 50 k-points) and 3.0 min (bands at 105 k-points) on 16 vCPUs (AMD EPYC).", "Together these used 30 vCPU-hours and 2.8 min of an H100."]}}